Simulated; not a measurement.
{"formula": "La2Ir3AuSn4", "space_group": "P-4m2", "property": "plasma frequency and Fermi velocity", "method": {"name": "r²SCAN", "program": "The DFT code and BoltzTraP2 26.3.1", "known_error": "In our tests on 28 metals, its plasma frequencies missed the measured ones by 13% in the median and were mostly too high, most of all in the magnets Fe and FeSn, at 1.7 and 2.6 times the measured."}, "notes": ["BoltzTraP2 interpolated the bands from 228 irreducible k-points. The sums over the Fermi surface are at 300 K, without spin–orbit coupling. The plasma frequency is Drude's, unscreened. All electrons are taken to have one mean free path λ, which isn't calculated. Correlations that make electrons heavier are left out."], "structure": {"cell": {"a": 4.578, "c": 10.762}, "sites": [["La", "2g", 0, 0.5, 0.254], ["Ir", "1a", 0, 0, 0], ["Ir", "2g", 0, 0.5, 0.6273], ["Au", "1b", 0.5, 0.5, 0], ["Sn", "1c", 0.5, 0.5, 0.5], ["Sn", "1d", 0, 0, 0.5], ["Sn", "2g", 0, 0.5, 0.8665]], "relaxed_in": "r²SCAN", "starting_structure": "a calculated one from the Alexandria database"}, "values": {"plasma_frequency_eV": 3.91, "rms_fermi_velocity_1e5_m_per_s": 4.89, "resistivity_times_mean_free_path_1e-16_ohm_m2": 16.5, "lowest_plasma_frequency_eV": 1.96, "highest_plasma_frequency_eV": 4.58, "resistivity_times_mean_free_path_along_best_axis_1e-16_ohm_m2": 12.0, "resistivity_times_mean_free_path_along_worst_axis_1e-16_ohm_m2": 66.3}, "ground_state": {"method": "r²SCAN", "program": "dft", "energy_above_hull_meV_per_atom": 47, "magnetic_order": "none"}, "notes_on_the_results": {"notes": ["The plasma frequency is 4.58 eV in the ab plane and 1.96 along c, with a root mean square of 3.91. On their own k-mesh, these sums have 0.55 states per eV and atom at the Fermi level.", "The resistivity times λ is 12.0 × 10⁻¹⁶ Ω m² in the ab plane and 66.3 along c, with a harmonic mean of 16.5."]}, "run_times": {"this_property": ["r²SCAN single point with band energies (10 atoms, 196 k-points, bands at 40 k-points): 26 s on 4 vCPUs (AMD EPYC).", "r²SCAN single point with band energies, 4 runs (10 atoms, 196 k-points): from 14 s (bands at 105 k-points) to 41 s (bands at 228 k-points) on 16 vCPUs, summing to 2.2 min.", "BoltzTraP2, band interpolation and Boltzmann transport, 3 runs (10 atoms, 8 bands): from 4 s (40 irreducible k-points) to 4 s (228 irreducible k-points) on 4 vCPUs (Intel Xeon), summing to 12 s.", "Together these used 38 vCPU-minutes."]}}